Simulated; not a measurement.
{"formula": "LaRh2ZnSi", "space_group": "P4/nmm", "property": "surface energy and work function", "of": {"face": "(1 0 1)", "terminations": ["RhZn, with Si at 0.45 Å beneath it as cut", "2 La, with RhZn at 0.96 Å beneath it as cut"]}, "method": {"name": "r²SCAN on a slab", "program": "dft", "known_error": "In our r²SCAN tests, work functions were 0.2 eV too low on average and up to 0.7 (37 faces of 16 crystals), and five elements' mean surface energies within 21% of measurement; compounds' are untested."}, "notes": ["The surface stress is rough: in our test on one face of a metal, it went from 0.8 to 1.9 N/m with the mesh and the thickness.", "The cut breaks 17.2 La–Rh (3.07 to 3.38 Å), 8.6 La–Si (3.24 Å), 8.6 La–Zn (3.32 Å), 4.3 Rh–Rh (2.91 Å), 4.3 Rh–Si (2.40 Å), 4.3 Rh–Zn (2.61 Å) and 4.3 Zn–Zn (2.91 Å) bonds per nm², for the two new faces together.", "The slab's two sides differ, so its energy and stress are their means, and any pair of numbers is in the order of the terminations.", "The slab is bare and stoichiometric. A learned potential (PET-OMat) chose its cut and starting positions, from which r²SCAN relaxed it, with its middle held. A reconstruction may have been missed, and no other thickness was tried."], "structure": {"origin_choice": 2, "cell": {"a": 4.115, "c": 10.559}, "sites": [["La", "2c", 0.25, 0.25, 0.2534], ["Rh", "2a", 0.75, 0.25, 0], ["Rh", "2c", 0.25, 0.25, 0.6528], ["Zn", "2b", 0.75, 0.25, 0.5], ["Si", "2c", 0.25, 0.25, 0.8826]], "relaxed_in": "r²SCAN", "starting_structure": "a guess, made by putting other elements into another crystal's structure, and relaxing or resizing it with learned potentials", "slab": {"atoms": 30, "thickness_A": 11.5, "surface_cell": {"a": 4.12, "b": 11.33, "gamma": 90.0}}}, "values": {"mean_surface_energy_J_per_m2": 1.56, "work_function_eV": [4.58, 2.24], "mean_tensile_surface_stress_averaged_over_directions_N_per_m": 1.0, "outer_atoms_move_out_from_slab_middle_A": [{"Zn": -0.2, "Rh": -0.27}, {"La": -0.19}]}, "ground_state": {"method": "r²SCAN", "program": "dft", "energy_above_hull_meV_per_atom": 0, "magnetic_order": "none"}, "notes_on_the_results": {"notes": ["Another cut of this face gives 1.5 J/m²."]}, "run_times": {"this_property": ["The learned potential PET-OMat, first guess at the structure, which DFT may not use (10 atoms): 8 s on 4 vCPUs (AMD EPYC).", "The learned potential PET-OMat, screening and relaxations of candidate slabs, 3 runs (at most 112 atoms): from 31 s (1 face) to 3.2 min (13 faces) on 16 vCPUs, summing to 4.5 min.", "r²SCAN relaxation in a fixed cell, 4 runs (cell with vacuum): from 7 s (10 atoms, 81 k-points, 5 steps) to 87 s (30 atoms, 36 k-points, 5 steps) on 16 vCPUs, summing to 2.7 min.", "r²SCAN single point (10 atoms, 196 k-points, cell with vacuum): 29 s on 4 vCPUs (Intel Xeon).", "r²SCAN single point, 6 runs: from 10 s (10 atoms, 1,372 k-points) to 65 s (30 atoms, 84 k-points, cell with vacuum) on 16 vCPUs, summing to 3.6 min.", "Together these used 2.9 vCPU-hours.", "These runs were for 4 cuts of its faces together."]}}